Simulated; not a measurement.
{"formula": "YMgIr", "space_group": "P-62m", "property": "Bader charges", "method": {"name": "r²SCAN, with Bader's analysis of the density", "program": "our DFT code", "known_error": "In our tests on over 100 crystals, our DFT code's and VASP's mean charges of an element differed by 0.01 e in the median, and by about 0.3 e at most, in perchlorates, where our DFT code's match a calculation with all the electrons."}, "notes": ["Sites are numbered by element in the order of the structure's list, and are given only where an element's atoms differ by 0.05 e or more.", "A Bader charge is not an oxidation state: in a salt it's usually smaller, and in an alloy it also counts how the atoms share the space.", "Our own script averages the atoms' charges, and gives any maximum of the density on a bond between two like atoms of a non-metal or metalloid to those atoms.", "Electrons between the atoms, as in an electride, count as an atom's unless the density has a maximum there.", "The values leave out spin–orbit coupling."], "caution": "The crystal's structure or ground state is in some doubt; see the notes after the results.", "structure": {"cell": {"a": 7.229, "c": 4.065}, "sites": [["Y", "3f", 0.4096, 0, 0], ["Mg", "3g", 0.7563, 0, 0.5], ["Ir", "1a", 0, 0, 0], ["Ir", "2d", "1/3", "2/3", 0.5]], "relaxed_in": "r²SCAN", "starting_structure": "a calculated one from the Open Quantum Materials Database"}, "values": {"mean_charges_e": {"Y": 1.64, "Mg": 1.47, "Ir": -3.11}, "charges_of_unlike_sites_e": {"Ir1": -3.56, "Ir2": -2.89}, "mean_basin_volumes_Å3": {"Y": 15.8, "Mg": 6.5, "Ir": 38.9}}, "ground_state": {"method": "r²SCAN", "program": "our DFT code", "energy_above_hull_meV_per_atom": 8, "magnetic_order": "none"}, "notes_on_the_results": {"notes": ["The remaining notes are on the crystal's structure and ground state.", "The crystal lies 8 meV per atom above another structure of this formula, one from OQMD in space group Pnma."]}, "run_times": {"this_property": ["Our DFT code, r²SCAN single point with Bader charges (9 atoms, 588 k-points): 30 s on 4 vCPUs (AMD EPYC)."]}}